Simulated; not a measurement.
{"formula": "SrUO2(SeO3)2", "space_group": "P-1", "property": "refractive index and optical absorption", "method": {"name": "r²SCAN by independent particles, moved to HSE06's gap, without excitons, local fields, phonons or spin–orbit coupling", "program": "dft", "known_error": "In our tests on 54 crystals with direct gaps over 1.2 eV, it missed the refractive index measured below the gap by 3% on average, while Abbe numbers were about a quarter too high, and absorption near the edge was often only half the measured."}, "notes": ["The onsets share the error of HSE06's gap.", "Coordinates of k are in the reciprocal axes of the conventional cell.", "The remaining notes are on the crystal's structure and ground state.", "Where empty 5f levels set the gap, that in r²SCAN can be far narrower than a hybrid functional's, and we haven't tested it against measurement.", "With spin–orbit coupling a gap in r²SCAN is usually too narrow, so it needn't be nearer the real one than the gap without."], "caution": "Some of these results are doubtful; see the notes after them.", "values": {"refractive_index_at_long_wavelengths": 1.83, "electronic_permittivity": 3.34, "refractive_index_at_589_nm": 1.87, "refractive_index_at_589_nm_by_polarisation": {"at 25° from c": 1.82, "at 26° from a": 1.87, "at 19° from b": 1.91}, "birefringence_at_long_wavelengths": 0.076, "birefringence_at_589_nm": 0.089, "abbe_number": 29, "onset_of_direct_absorption_at_1_per_μm_eV": 3.88, "onset_above_band_gap_eV": 0.11, "onset_of_direct_absorption_at_10_per_μm_eV": 4.43, "direct_absorption_at_589_nm_per_μm": 0, "efficiency_of_an_ideal_solar_cell_0.5_μm_thick_by_direct_absorption_percent": 0.1}, "structure": {"cell": {"a": 5.713, "b": 6.804, "c": 11.316, "alpha": 104.49, "beta": 93.83, "gamma": 109.58}, "sites": [["Sr", "2i", 0.1671, 0.2511, 0.4385], ["U", "2i", 0.3326, 0.7382, 0.8361], ["Se", "2i", 0.1953, 0.1892, 0.8762], ["Se", "2i", 0.2282, 0.6945, 0.342], ["O", "2i", 0.0583, 0.5177, 0.6562], ["O", "2i", 0.0628, 0.6643, 0.909], ["O", "2i", 0.1818, 0.9814, 0.7514], ["O", "2i", 0.1784, 0.8961, 0.4434], ["O", "2i", 0.3814, 0.4143, 0.8426], ["O", "2i", 0.402, 0.1336, 0.9695], ["O", "2i", 0.4005, 0.1888, 0.2428], ["O", "2i", 0.422, 0.6246, 0.4257]], "relaxed_in": "r²SCAN", "starting_structure": "a measured one from the Crystallography Open Database"}, "ground_state": {"method": "r²SCAN", "program": "dft", "energy_above_hull_meV_per_atom": 0, "magnetic_order": "none"}, "notes_on_the_results": {"notes": ["Every transition is moved up by 1.55 eV, which makes the least direct gap 3.79 eV, as in HSE06. That is also its band gap, to within 0.02 eV.", "The transition across r²SCAN's least direct gap, at a point near k = (0.19, 0.19, −0.63), is forbidden or nearly so: its Kane energy 2|p|²/m is under 0.01 eV. No transition at that point up to 3.0 eV higher has a mean Kane energy of 1 eV.", "Some polarisation reaches 1 per μm at 3.87 eV, and at 4.21 eV all of them do, a spread of 0.34 eV. The first polarisation lies at 43° from b and the last at 43° from c, 86° apart.", "Up to 11 eV, the mean ε₂, smoothed, has peaks of 1.5 at 5.0 eV, 2.6 at 7.5 eV and 3.9 at 8.9 eV.", "With an empty 5f shell, the real absorption can begin far under HSE06's gap. UO₃'s begins about 1 eV under it (Wei et al., Chem. Sci. 16, 6744, 2025), and uranyl salts absorb from 2.5 eV (Skrodzki et al., Sci. Rep. 8, 11629, 2018), though our HSE06 gives UO₂F₂ a gap of 5.0 eV. If p, d or f levels of uranium form a band edge, spin–orbit coupling mixes them, which can brighten a weak or forbidden transition, though not one that parity forbids, and can shrink the spread between polarisations. r²SCAN misplaces the f levels of uranium, so the transitions from or to them are unreliable.", "Spin–orbit coupling, which is left out, narrows the least direct gap by 0.20 eV, and may move the onsets by as much.", "A uranyl group also absorbs light from about 2.5 eV (Skrodzki et al., 2018, Sci. Rep. 8, 11629), by an excitation within the group, which a band gap leaves out."]}, "run_times": {"this_property": ["HSE06 single point with band energies (24 atoms, 30 k-points, bands at 9 k-points): 4.3 min on 32 vCPUs (AMD EPYC).", "r²SCAN single point with independent-particle optics, 2 runs (24 atoms, 40 k-points): 24 s (1 k-point for the optics, 70 empty bands) and 5.4 min (115 empty bands) on 16 vCPUs (AMD EPYC).", "Together these used 3.8 vCPU-hours."]}}